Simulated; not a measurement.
{"formula": "LaRhHg", "space_group": "Cmcm", "property": "electric field gradients and quadrupole couplings", "method": {"name": "r²SCAN", "program": "dft", "known_error": "These runs use's own PAW data, which differ from the ground state's."}, "notes": ["The gradients are for atoms at rest. Vzz is the tensor's principal value of largest size. A coupling is the size of eQVzz/h, for the isotope's tabulated quadrupole moment Q (Stone, IAEA, INDC(NDS)-0833, 2021).", "Spin–orbit coupling is left out, which can move the gradients at and beside Hg. In our tests it moved some heavy elements' by next to nothing, and Bi's in Bi₂Se₃ by over half.", "We haven't compared a gradient at Hg with measurement, so the known error doesn't cover it."], "caution": "Some of these results are doubtful; see the notes after them.", "values": {"sites": {"La": {"Vzz_1e21_V_per_m2": -3.93, "asymmetry": 0.66, "isotope": "139La", "quadrupole_coupling_size_MHz": 19.6, "highest_NQR_line_MHz": 4.0}, "Rh": {"Vzz_1e21_V_per_m2": -11.0, "asymmetry": 0.78}, "Hg": {"Vzz_1e21_V_per_m2": -27.1, "asymmetry": 0.05, "Vzz_axis": "along b (towards a neighbouring Rh)", "isotope": "201Hg", "quadrupole_coupling_size_MHz": 254, "highest_NQR_line_MHz": 127}}}, "structure": {"cell": {"a": 3.958, "b": 17.793, "c": 4.012}, "sites": [["La", "4c", 0, 0.0964, 0.25], ["Rh", "4c", 0, 0.4457, 0.25], ["Hg", "4c", 0, 0.29, 0.25]], "relaxed_in": "r²SCAN", "starting_structure": "a calculated one from the Alexandria database"}, "ground_state": {"method": "r²SCAN", "program": "dft", "energy_above_hull_meV_per_atom": 0, "magnetic_order": "none"}, "notes_on_the_results": {"notes": ["At La and Rh, a coarser mesh of k-points may change the gradient by up to a quarter, or by 0.04 × 10²¹ V/m² where it is small.", "The remaining notes are on the crystal's structure and ground state.", "Learned potentials relaxed some other structures of this formula and put them higher, and DFT didn't calculate them, so one may still be lower."]}, "run_times": {"this_property": ["r²SCAN single point with electric field gradients (6 atoms, 2,940 k-points): 3.3 min on 4 vCPUs (Intel Xeon).", "r²SCAN single point with electric field gradients on a coarser k-mesh as a check (6 atoms, 1,404 k-points): 45 s on 4 vCPUs (Intel Xeon).", "Together these used 16 vCPU-minutes."]}}